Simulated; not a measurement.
{"formula": "Nb2Si2O8(SO4)", "space_group": "Cc", "property": "electronic permittivity and Born charges", "method": {"name": "HSE06 perturbation theory, with the ions held, on the structure from r²SCAN", "program": "dft", "known_error": "In our tests of HSE06 on 19 crystals without moments, the electronic permittivity was typically 2% from the measured one, and at worst 35% too low."}, "notes": ["The indices and the reflectance, at normal incidence, hold well below the gap and above the vibrations, and the polarisability is by Clausius and Mossotti's relation. A single permittivity is a mean over directions, and the single index and the reflectance follow from the mean electronic permittivity. The principal indices are listed lowest first, and the birefringence is their spread.", "Tensors have x along a and y in the plane of a and b, and a Born tensor is that of the atom at its site's listed position, with a row for each direction of the field. An element's sites are numbered in the structure's order.", "The structure's stability wasn't tested in HSE06.", "The remaining notes are on the crystal's structure and ground state.", "In a wide-gap oxide of Ti, V, Nb, Ta, Mo or W, the gap in r²SCAN is typically 0 to 15% below the measured edge of absorption, by our tests."], "structure": {"cell": {"a": 15.338, "b": 8.8, "c": 9.1, "beta": 125.23}, "sites": [["Nb", "4a", 0, 0.233, 0], ["Nb", "4a", 0.2248, 0.2521, 0.6648], ["Si", "4a", 0.1117, 0.0326, 0.8315], ["Si", "4a", 0.2487, 0.3897, 0.3346], ["S", "4a", 0.4676, 0.1054, 0.8338], ["O", "4a", 0.0338, 0.1399, 0.8559], ["O", "4a", 0.031, 0.0678, 0.1514], ["O", "4a", 0.0646, 0.3324, 0.4955], ["O", "4a", 0.1374, 0.3239, 0.1627], ["O", "4a", 0.1803, 0.0788, 0.5012], ["O", "4a", 0.1839, 0.1389, 0.7979], ["O", "4a", 0.2534, 0.3614, 0.5148], ["O", "4a", 0.2533, 0.4292, 0.8053], ["O", "4a", 0.3495, 0.3054, 0.3564], ["O", "4a", 0.3775, 0.18, 0.8263], ["O", "4a", 0.4591, 0.0585, 0.3513], ["O", "4a", 0.4604, 0.1354, 0.6701]], "relaxed_in": "r²SCAN", "starting_structure": "a calculated one from the Materials Project"}, "values": {"electronic_permittivity": 3.01, "refractive_index": 1.73, "principal_refractive_indices": [1.712, 1.743, 1.748], "birefringence": 0.037, "reflectance_below_the_gap": 0.072, "electronic_polarisability_Å3_per_formula_unit": 24.0, "electronic_permittivity_tensor": [[3.05, 0, -0.03], [0, 3.04, 0], [-0.03, 0, 2.94]], "born_charges_e": [{"site": "Nb1", "mean": 6.19, "tensor": [[6.45, 0.09, 0.31], [0.4, 5.95, 0.07], [0.14, -0.08, 6.17]]}, {"site": "Nb2", "mean": 6.62, "tensor": [[6.53, 0.25, -0.28], [0, 6.89, 0.14], [-0.46, 0.07, 6.45]]}, {"site": "Si1", "mean": 4.44, "tensor": [[4.31, 0.01, -0.62], [0.21, 4.79, -0.14], [-1.31, -0.05, 4.21]]}, {"site": "Si2", "mean": 4.52, "tensor": [[4.86, 0.25, 0.07], [0.67, 4.47, -0.43], [0.68, -1.27, 4.23]]}, {"site": "S", "mean": 4.52, "tensor": [[4.87, -0.04, 0.26], [0.08, 4.62, -0.12], [0.84, -1.04, 4.07]]}, {"site": "O1", "mean": -2.31, "tensor": [[-3.06, 1.37, 1.19], [1.36, -2.04, -0.67], [1.59, -0.9, -1.83]]}, {"site": "O2", "mean": -2.16, "tensor": [[-1.12, -0.17, 0.25], [-0.08, -2.68, 1.49], [0.24, 1.52, -2.68]]}, {"site": "O3", "mean": -1.88, "tensor": [[-2.03, 0.72, -1.4], [0.62, -1.3, 0.72], [-1.18, 0.59, -2.3]]}, {"site": "O4", "mean": -2.31, "tensor": [[-2.36, -0.88, -1.39], [-1.03, -1.86, -0.99], [-1.35, -0.73, -2.7]]}, {"site": "O5", "mean": -2.27, "tensor": [[-1.19, 0.08, 0.11], [0.08, -2.96, -1.64], [0.16, -1.53, -2.65]]}, {"site": "O6", "mean": -2.44, "tensor": [[-3.11, -1.49, 1.09], [-1.59, -2.39, 0.87], [1.38, 0.96, -1.84]]}, {"site": "O7", "mean": -2.3, "tensor": [[-2.57, -0.86, 1.4], [-0.85, -1.67, 0.94], [1.18, 0.98, -2.66]]}, {"site": "O8", "mean": -2.46, "tensor": [[-1.3, 0.64, 0.22], [0.63, -4.18, -1.43], [0.17, -1.74, -1.89]]}, {"site": "O9", "mean": -2.41, "tensor": [[-3.98, 0.86, -1.31], [0.65, -1.39, 0.31], [-1.54, 0.55, -1.85]]}, {"site": "O10", "mean": -2.11, "tensor": [[-3.5, 1.15, -1.0], [1.12, -1.39, 0.44], [-1.37, 0.7, -1.43]]}, {"site": "O11", "mean": -1.97, "tensor": [[-0.98, 0.27, 0.05], [0.39, -3.67, -0.89], [0.04, -1.26, -1.28]]}, {"site": "O12", "mean": -1.68, "tensor": [[-1.83, -0.47, 1.04], [-0.51, -1.2, 0.61], [0.8, 0.58, -2.01]]}]}, "ground_state": {"method": "r²SCAN", "program": "dft", "energy_above_hull_meV_per_atom": 0, "magnetic_order": "none"}, "run_times": {"this_property": ["HSE06 single point (34 atoms, 9 k-points): 29 s on 16 vCPUs (Intel Xeon).", "HSE06 DFPT permittivity and Born charges with their ground state (34 atoms, 9 k-points, further k-points of its own for the field's response): 93 s on 32 vCPUs (Intel Xeon).", "Together these used 57 vCPU-minutes."]}}